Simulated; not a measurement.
{"formula": "Ti3RuPd2", "space_group": "P4/mmm", "property": "orbital make-up of the electronic states", "method": {"name": "r²SCAN, with Löwdin's projections of the states", "program": "our DFT code", "known_error": "In our tests on 61 crystals, our DFT code and VASP agreed within 0.05 eV on a centre and 1 point on a share nine times in ten, but another choice of orbitals often changes a share by 10 to 60% of itself, and typically moves a centre by 0.1 eV, or by 0.3 for an early metal's d and 0.7 for a metal's p."}, "notes": ["Our DFT code projects the states on free atoms' orbitals, made orthogonal by Löwdin's method, and our own script averages over energy, so counts and shares are approximate.", "A shell's centre is the mean energy of the middle 80% of its filled states, over all its element's atoms, and its marks are the means around their 10% and 90% points. Its count includes its share of the bonds, so a formally empty shell has one too.", "Energies are from the Fermi level, and states are counted down to −12 eV, or −17 for Ti 3d. A shell may have gaps between its marks, so its centre is a mean and needn't be a level. Weight in a distant band can pull a mark far out, and the centre too.", "Densities of states are of both spins, and are converged to about 5%, except beside narrow peaks and in dips. Those at the Fermi level are averaged over about 0.1 eV, so beside a steep edge they take in its tail.", "The rest of the states lies in shells that aren't named, such as most elements' outer s, or in no orbital, as between the atoms. Most metals' empty p shells aren't projected on, so their neighbours' counts and shares take in part of that weight.", "The remaining notes are on the crystal's structure and ground state.", "r²SCAN can give a metal moments that are too large, or that the real one lacks, and can choose the wrong order."], "values": {"filled_shells": {"Ti 3d": {"electrons_per_atom": 2.8, "centre_eV": -2.36, "lower_mark_eV": -4.8, "upper_mark_eV": -0.3}, "Ru 4d": {"electrons_per_atom": 7.4, "centre_eV": -3.29, "lower_mark_eV": -4.9, "upper_mark_eV": -1.9}, "Pd 4d": {"electrons_per_atom": 9.2, "centre_eV": -3.95, "lower_mark_eV": -5.1, "upper_mark_eV": -2.3}}, "states_at_the_fermi_level_per_eV_per_atom": 0.62, "mean_states_per_eV_per_atom_in_ranges_from_the_fermi_level": {"−1.5 to 0 eV": 0.61, "−0.3 to 0 eV": 0.71, "0 to 0.3 eV": 0.73, "0 to 1.5 eV": 1.42}, "shares_at_the_fermi_level_percent": {"Ti 3d": 67, "Pd 4d": 13, "Ru 4d": 4, "the rest": 16}, "states_at_the_fermi_level_per_eV_per_atom_of_its_element": {"Ti 3d": 0.84, "Ru 4d": 0.16, "Pd 4d": 0.24}}, "structure": {"cell": {"a": 3.02, "c": 10.085}, "sites": [["Ti", "1a", 0, 0, 0], ["Ti", "2g", 0, 0, 0.3473], ["Ru", "1d", 0.5, 0.5, 0.5], ["Pd", "2h", 0.5, 0.5, 0.1844]], "relaxed_in": "r²SCAN", "starting_structure": "a calculated one from the Alexandria database"}, "ground_state": {"method": "r²SCAN", "program": "our DFT code", "energy_above_hull_meV_per_atom": 38, "magnetic_order": "antiferromagnetic"}, "notes_on_the_results": {"notes": ["Within 1.5 eV of the Fermi level the density of states, per eV and atom and averaged over about 0.1 eV, is highest (1.95) at +0.95 eV. Within 1.5 eV of the Fermi level it is lowest (0.45) at −1.05 eV."]}, "run_times": {"this_property": ["Our DFT code, r²SCAN single point with density of states (12 atoms, 432 k-points, 1,936-point k-mesh for the density of states, spin-polarised): 46 s on 16 vCPUs (AMD EPYC)."]}}